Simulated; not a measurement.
{"material": "amorphous Sn₇₁Ga₂₉ oxide", "nominal_atomic_percent": {"Ga": 10.16, "O": 64.97, "Sn": 24.87}, "how_its_cells_were_made": "The learned potential PET-MAD-S 1.6 cooled 6 melts of about 99 atoms (starting temperature 3200 to 3700 K) at 71 to 730 K/ps, with its pressure corrected to DFT's, to 45% of their starting temperature, and then to 300 K in a few ps. VASP, in r²SCAN+rVV10 without spin, then relaxed each glass's atoms and volume at 0 K. Springs kept the hot anions from pairing. So fast a quench leaves more disorder than a real glass has, and the composition may really crystallise or unmix.", "cell": "Number 4 of 6. One cell's values scatter about the glass's.", "atoms_in_the_cell": {"Ga": 10, "O": 63, "Sn": 24}, "structure": {"method": "A learned potential's quench, last relaxed in r²SCAN+rVV10 by our DFT code.", "cubic_cell_side_angstrom": 10.682, "positions_angstrom": {"Ga": [[4.17, 0.03, 7.61], [5.77, 8.8, 1.66], [4.54, 8.16, 4.23], [0.36, 5.42, 8.74], [5.5, 5.76, 5.6], [4.96, 5.94, 1.44], [1.91, 2.2, 1.42], [7.57, 3.09, 0.34], [7.65, 0.9, 4.76], [2.92, 4.38, 10.22]], "O": [[9.2, 2.15, 0.07], [3.93, 1.61, 6.68], [6.79, 3.03, 6.88], [9.58, 9.35, 7.07], [4.76, 7.42, 2.49], [1.15, 1.48, 10.58], [0.53, 5.52, 6.89], [4.18, 5.81, 10.4], [0.46, 2.74, 2.55], [3.2, 6.36, 7.81], [2.84, 3.92, 6.97], [8.02, 7.04, 2.66], [3.74, 1.76, 1.32], [7.07, 0.38, 6.49], [4.8, 4.31, 2.15], [3.91, 6.55, 5.06], [9.27, 0.3, 2.48], [4.71, 3.91, 5.4], [3.98, 1.89, 3.87], [10.19, 5.63, 1.19], [5.76, 5.39, 7.51], [8.48, 5.85, 6.37], [5.38, 9.74, 3.45], [9.6, 4.22, 8.78], [4.2, 3.13, 9.51], [7.14, 3.18, 9.26], [7.49, 4.5, 1.41], [9.33, 1.67, 7.8], [9.96, 4.75, 3.98], [7.73, 10.45, 9.42], [5.53, 1.0, 8.6], [1.34, 7.5, 5.6], [7.2, 8.13, 8.02], [1.63, 9.03, 8.15], [6.26, 7.49, 5.17], [1.23, 1.54, 5.29], [10.59, 8.69, 2.31], [3.35, 0.17, 9.29], [1.37, 3.89, 9.24], [7.52, 9.43, 1.51], [10.12, 10.11, 10.11], [6.67, 1.48, 0.65], [6.91, 1.97, 3.55], [1.44, 6.35, 10.0], [9.99, 7.14, 8.46], [4.61, 8.36, 9.24], [6.68, 4.96, 4.35], [0.18, 9.96, 4.67], [2.97, 9.18, 3.83], [1.54, 6.72, 2.58], [2.14, 4.09, 1.22], [9.23, 7.81, 0.11], [7.52, 5.85, 9.44], [0.98, 1.01, 8.04], [7.78, 9.71, 4.61], [1.9, 8.75, 0.17], [4.64, 10.09, 0.97], [9.51, 7.58, 4.63], [2.03, 4.43, 4.43], [1.79, 0.53, 2.48], [9.39, 1.4, 5.07], [6.3, 7.13, 0.53], [4.72, 9.4, 6.48]], "Sn": [[3.79, 0.15, 2.76], [4.75, 3.29, 7.54], [1.19, 8.37, 3.84], [8.21, 6.21, 0.76], [10.19, 7.28, 6.5], [5.77, 6.81, 9.15], [2.73, 7.72, 9.13], [8.75, 8.94, 3.08], [0.51, 7.39, 0.83], [8.42, 5.85, 4.27], [0.81, 4.75, 2.73], [8.49, 0.31, 0.59], [7.82, 4.6, 7.86], [4.77, 1.13, 10.46], [2.81, 2.71, 5.32], [8.94, 8.81, 8.99], [0.14, 1.06, 3.58], [1.41, 10.39, 9.63], [6.68, 9.08, 6.29], [10.63, 2.45, 9.23], [2.37, 5.74, 6.09], [10.52, 0.43, 6.49], [5.55, 3.33, 3.64], [7.41, 1.43, 8.17]]}}, "density": {"method": "The volume that VASP's r²SCAN+rVV10 gave after the learned potential's quench.", "known_error": "It was 4% from the measured density (root mean square) in 45 oxide glasses and dense films.", "g_per_cm3": 6.2}, "thermal_conductivity": {"method": "Calculated by the harmonic theory of Allen and Feldman, in r²SCAN+rVV10 without spin, by our plane-wave PAW DFT code. That relaxed the cell's atoms again at its volume, to 0.003 eV/Å, and found its force constants by perturbation theory, at 500 eV and Γ. They were interpolated to 4×4×4 wavevectors, with the long-ranged forces of the Born charges. A mode's diffusivity sums its couplings to the others by the heat flux, and we gave that sum's delta function a Gaussian's standard deviation of 1.2 meV, which is four spacings of the lower half of the modes. The modes have Bose–Einstein statistics, and the structure is frozen at every temperature. Anharmonicity, the long free paths of sound waves, any electrons' heat and a film's interfaces are left out.", "known_error": "It usually reads low, and it failed its check on films. For about 55 bulk oxide glasses at room temperature, it gave a median 0.8 of the measured value, and 0.65 to 1.1 for eight in ten. About a quarter of those were measured as diffusivities, which we multiplied by our own heat capacities. For 19 oxide and nitride films the median was 0.8 too, but that range was 0.5 to 1.6, and it predicted the changes between one laboratory's films no better than assuming none. In–Zn and In–Ga–Zn oxides read 0.45 to 0.75, and no oxide of Hf or Zr could be checked. Other temperatures are nearly unchecked, and the cold values can be much lower still, as Si₃N₄'s was at 100 K.", "at_300_k_w_per_m_k": 0.794, "along_x_y_and_z_at_300_k_w_per_m_k": [0.758, 0.837, 0.787], "by_temperature_w_per_m_k": {"100 K": 0.425, "150 K": 0.57, "200 K": 0.671, "250 K": 0.743, "300 K": 0.794, "400 K": 0.857, "500 K": 0.892, "600 K": 0.913}}, "dielectric_response": {"method": "Perturbation theory in r²SCAN+rVV10 by our DFT code, on a shifted 2×2×2 mesh, with the ions' part from the harmonic modes at Γ. One soft mode can dominate that part in a cell.", "known_error": "These weren't themselves checked against measurements. In 356 oxide cells both constants were a median 2% above those of a method in VASP, whose static constant erred by about 25% against measured oxides. That one was 1.6 to 1.8 times too high for five of nine films with much La or Zr, and only 0.4 to 0.6 of the four highest measured constants, those of Nb₂O₅, SrTa₂O₆, LaLuO₃ and a bismuth borate.", "electronic_dielectric_constant": 4.08, "static_dielectric_constant": 12.4, "mean_born_charges_e": {"Ga": 3.06, "O": -2.04, "Sn": 4.08}}, "notes_on_the_results": {"remarks": ["1 of the 6 melts showed Bragg peaks at first, and ended amorphous only when cooled again, faster."]}, "run_times": ["r²SCAN+rVV10 relaxation, perturbation theory with a field and Allen–Feldman sums in our DFT code (97 atoms): 601 s on 16 vCPUs (AMD EPYC)."]}